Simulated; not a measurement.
{"formula": "Pt2InBi2", "space_group": "P2_1/m", "property": "relaxed structure and formation energy", "method": {"name": "r²SCAN", "program": "dft", "known_error": "On compounds other than oxides and halides in our tests, it missed measured formation enthalpies by 0.06 eV per atom and volumes by 1.6% on average. Its competing phases and elements may have used any of our builds. Put on one zero, their energies agreed within 0.13 meV per atom in nine of ten, but about one magnetic run in fifty ended in another state."}, "notes": ["The values with spin–orbit coupling rest on a further run, with no atom moved. All the others leave it out. In our tests on four compounds of Pb, formation energies lay 0.12 eV per atom below measured enthalpies on average without the coupling, and 0.03 below with it.", "The hull is built from a list of measured and predicted phases of these elements, in the same method. Most of those were relaxed by a learned potential and then loosely by DFT, which in a few left the potential's cell as it was.", "In our tests the cohesive energies of 22 transition metals missed by 0.4 eV per atom on average, and a compound carries its elements' errors in proportion.", "Without spin–orbit coupling, which lowers free atoms of Tl, Pb, Bi and Po, the cohesive energy is too high.", "The states at the Fermi level are averaged over about 0.1 eV.", "A label such as Pt1 counts that element's sites, in the structure's order.", "The formation energy is relative to fcc Pt, tetragonal In and rhombohedral Bi.", "Our list of phases has no other structure of this formula, so none was compared."], "caution": "Some of these results are doubtful; see the notes after them.", "structure": {"cell": {"a": 6.931, "b": 4.049, "c": 9.048, "beta": 99}, "sites": [["Pt", "2e", 0.2777, 0.25, 0.506], ["Pt", "2e", 0.1587, 0.25, 0.1875], ["In", "2e", 0.9536, 0.25, 0.6393], ["Bi", "2e", 0.5582, 0.25, 0.3082], ["Bi", "2e", 0.7959, 0.25, 0.0151]], "relaxed_in": "r²SCAN", "before_relaxation": {"source": "a calculated one from the Alexandria database", "space_group": "P2_1/m", "cell": {"a": 6.034, "b": 4.225, "c": 9.876, "beta": 97.29}, "sites": [["Pt", "2e", 0.189, 0.25, 0.4904], ["Pt", "2e", 0.2002, 0.25, 0.1594], ["In", "2e", 0.9212, 0.25, 0.6932], ["Bi", "2e", 0.5894, 0.25, 0.3609], ["Bi", "2e", 0.759, 0.25, 0.0231]]}}, "values": {"formation_energy_eV_per_atom": -0.347, "energy_above_hull_meV_per_atom": 69, "cohesive_energy_eV_per_atom": 4.01, "band_gap_eV": 0.0, "states_at_fermi_level_per_eV_per_atom": 0.36, "unenhanced_sommerfeld_coefficient_mJ_per_K2_per_mol_of_atoms": 0.85, "density_g_per_cm3": 12.22, "volume_Å3_per_atom": 25.08, "magnetic_order": "none", "formation_energy_with_spin_orbit_eV_per_atom": -0.283, "band_gap_with_spin_orbit_eV": 0.0, "states_at_fermi_level_with_spin_orbit_per_eV_per_atom": 0.38, "dimensions_of_bonding": 3, "is_polar": false, "nearest_neighbours_Å": {"Pt–In": 2.71, "Pt–Bi": 2.74}, "neighbours": {"Pt1": "3 In (1 at 2.71 and 2 at 2.78 Å), 3 Bi (2 at 2.76 and 1 at 2.84 Å) and 1 Pt at 2.87 Å", "Pt2": "4 Bi (1 at 2.74, 2 at 2.78 and 1 at 2.81 Å), 2 In at 2.75 Å and 1 Pt at 2.87 Å", "In": "5 Pt (1 at 2.71, 2 at 2.75 and 2 at 2.78 Å) and 2 In at 3.37 Å", "Bi1": "4 Pt (2 at 2.76, 1 at 2.81 and 1 at 2.84 Å) and 1 Bi at 3.33 Å", "Bi2": "3 Pt (1 at 2.74 and 2 at 2.78 Å) and 1 Bi at 3.33 Å"}, "shortest_distances_of_other_pairs_Å": {"In–Bi": 3.73}, "lowest_mixture_of_other_formulas": [{"formula": "PtBi2", "space_group": "Pbca", "share_of_atoms": 0.6, "formation_energy_eV_per_atom": -0.276, "structure_is_from": "the Materials Project"}, {"formula": "PtIn", "space_group": "P6_3/mmc", "share_of_atoms": 0.4, "formation_energy_eV_per_atom": -0.626, "structure_is_from": "OQMD"}], "energy_above_that_mixture_meV_per_atom": 69}, "notes_on_the_results": {"notes": ["DFT reaches this structure both by itself and after a learned potential has taken the relaxation's first steps. No distortion of lower symmetry was looked for, except any that an order of spins or orbitals brings, so the crystal may be unstable against one.", "The crystal's relaxation moved far from the starting structure.", "No lower state came from starting with parallel spins."]}, "run_times": {"relaxation_and_ground_state": ["The learned potential PET-MAD, first guess at the structure, which DFT may not use (10 atoms): 12 s on 4 vCPUs (Intel Xeon).", "r²SCAN single point, 3 runs (10 atoms): from 16 s (120 k-points, light settings) to 18 s (36 k-points, spin-polarised) on 4 vCPUs (Intel Xeon), summing to 51 s.", "r²SCAN single point, 3 runs (10 atoms): from 6 s (120 k-points, spin-polarised, light settings) to 9 s (336 k-points) on 16 vCPUs (AMD EPYC), summing to 22 s.", "r²SCAN relaxation, 4 runs (10 atoms): from 11 s (144 k-points, 8 steps) to 18 s (72 k-points, 11 steps) on 16 vCPUs, summing to 56 s.", "r²SCAN single point with band energies (10 atoms, 180 k-points, bands at 274 k-points): 30 s on 16 vCPUs (Intel Xeon).", "r²SCAN single point with density of states (10 atoms, 80 k-points, 640-point k-mesh for the density of states): 12 s on 16 vCPUs (Intel Xeon).", "r²SCAN+SOC single point with density of states (10 atoms, 80 k-points, 640-point k-mesh for the density of states): 82 s on 16 vCPUs (Intel Xeon).", "Together these used 58 vCPU-minutes."]}}